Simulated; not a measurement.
{"formula": "LaCuF6", "space_group": "R-3", "property": "magnetic ground state among collinear orders", "method": {"name": "r²SCAN", "program": "dft", "known_error": "On insulators without a U in our tests, it told rightly whether a magnet has a net moment or is an antiferromagnet in 124 of 135, missed measured ordered moments by 0.4 μB on average, and gave an order to 9 of 22 that really have none. Its competing phases and elements may have used any of our builds. Put on one zero, their energies agreed within 0.13 meV per atom in nine of ten, but about one magnetic run in fifty ended in another state."}, "notes": ["The moments are spins alone, and a site's is that within a sphere whose radius is about 0.4 of its atom's shortest bond."], "caution": "Some of these results are doubtful; see the notes after them.", "structure": {"cell": {"a": 5.213, "c": 14.712}, "sites": [["La", "3a", 0, 0, 0], ["Cu", "3b", 0, 0, 0.5], ["F", "18f", -0.021, 0.2811, 0.5752]], "relaxed_in": "r²SCAN", "starting_structure": "a calculated one from the Alexandria database"}, "values": {"magnetic_order": "antiferromagnetic", "kind_of_order_is_decided_in_this_method": true, "net_moment_μB_per_formula_unit": 0.0, "site_moments_μB": {"Cu": [1.23, -1.23], "F": [0.12, -0.12]}, "list_of_orders": [{"order": "the ground state's order (spins opposed in none of the Cu–Cu pairs at 5.21 Å and all at 5.75 Å)", "energy_meV_per_magnetic_atom": -2.6}, {"order": "spins opposed in 2/3 of the Cu–Cu pairs at 5.21 Å and 1/3 at 5.75 Å", "energy_meV_per_magnetic_atom": -2.1}, {"order": "spins opposed in 2/3 of the Cu–Cu pairs at 5.21 Å and 2/3 at 5.75 Å", "energy_meV_per_magnetic_atom": -0.4}, {"order": "parallel spins", "energy_meV_per_magnetic_atom": 0}]}, "ground_state": {"method": "r²SCAN", "program": "dft", "energy_above_hull_meV_per_atom": 79}, "notes_on_the_results": {"notes": ["By their coarse meshes of k-points, the list's energies can be several meV off.", "Spins are parallel out to 5.21 Å, and opposed in all of the Cu–Cu pairs at 5.75 Å and in all at 7.76 Å. The spins form alternating (001) layers, 4.9 Å apart.", "This is the lowest state found from five collinear starts. The list's distances and energies, per Cu, are from rougher runs with fewer k-points, on the structure relaxed from parallel spins. With the full k-points, and relaxed only where that promised a gain, this state lies 2.6 meV per Cu below parallel spins. Relaxing this order promised next to no gain, so its structure is the one to which the parallel start relaxed. The list leaves out the state without moments, which lies at +1184.", "Without a U, the gap in r²SCAN of a compound with moments on an open d shell can be several times too narrow."]}}